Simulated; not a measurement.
{"formula": "C2H3CdCl2N3S", "space_group": "P2_1/c", "property": "Bader charges", "method": {"name": "r²SCAN+rVV10, with Bader's analysis of the density", "program": "our DFT code", "known_error": "In our tests on over 100 crystals, our DFT code's and VASP's mean charges of an element differed by 0.01 e in the median, and by about 0.3 e at most, in perchlorates, where our DFT code's match a calculation with all the electrons."}, "notes": ["Sites are numbered by element in the order of the structure's list, and are given only where an element's atoms differ by 0.05 e or more.", "A Bader charge is not an oxidation state: in a salt it's usually smaller, and in an alloy it also counts how the atoms share the space.", "Our own script averages the atoms' charges, and gives any maximum of the density on a bond between two like atoms of a non-metal or metalloid to those atoms.", "The remaining notes are on the crystal's structure and ground state.", "The gap in r²SCAN+rVV10 is typically 20 to 30% too narrow, by our tests."], "structure": {"cell": {"a": 7.577, "b": 7.208, "c": 13.943, "beta": 116.01}, "sites": [["Cd", "4e", 0.0088, 0.1692, 0.2462], ["C", "4e", 0.253, 0.5747, 0.5129], ["C", "4e", 0.3176, 0.2435, 0.9953], ["N", "4e", 0.1506, 0.5101, 0.4149], ["N", "4e", 0.1885, 0.1729, 0.907], ["N", "4e", 0.2464, 0.7491, 0.0412], ["H", "4e", 0.1328, 0.6701, 0.9901], ["H", "4e", 0.295, 0.7192, 0.1195], ["H", "4e", 0.3637, 0.1132, 0.5032], ["S", "4e", 0.4063, 0.0906, 0.1003], ["Cl", "4e", 0.1419, 0.0675, 0.6644], ["Cl", "4e", 0.2811, 0.5887, 0.7919]], "relaxed_in": "r²SCAN+rVV10", "starting_structure": "a measured one from the Crystallography Open Database"}, "values": {"mean_charges_e": {"Cd": 1.24, "C": 0.75, "N": -0.97, "H": 0.37, "S": 0.42, "Cl": -0.68}, "charges_of_unlike_sites_e": {"C1": 1.03, "C2": 0.47, "N1": -0.81, "N2": -0.83, "N3": -1.28, "H1": 0.48, "H2": 0.47, "H3": 0.17}, "mean_basin_volumes_Å3": {"Cd": 15.6, "C": 8.2, "N": 14.0, "H": 4.2, "S": 22.8, "Cl": 30.5}}, "ground_state": {"method": "r²SCAN+rVV10", "program": "our DFT code", "energy_above_hull_meV_per_atom": 185, "magnetic_order": "none"}, "run_times": {"this_property": ["Our DFT code, r²SCAN+rVV10 single point with Bader charges (48 atoms, 60 k-points): 29 s on 16 vCPUs (AMD EPYC)."]}}